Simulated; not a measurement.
{"formula": "YbMn2Si2", "space_group": "I4/mmm", "property": "Bader charges", "method": {"name": "r²SCAN, with Bader's analysis of the density", "program": "our DFT code", "known_error": "In our tests on over 100 crystals, our DFT code's and VASP's mean charges of an element differed by 0.01 e in the median, and by about 0.3 e at most, in perchlorates, where our DFT code's match a calculation with all the electrons."}, "notes": ["A Bader charge is not an oxidation state: in a salt it's usually smaller, and in an alloy it also counts how the atoms share the space.", "Our own script averages the atoms' charges, and gives any maximum of the density on a bond between two like atoms of a non-metal or metalloid to those atoms.", "Electrons between the atoms, as in an electride, count as an atom's unless the density has a maximum there.", "The values leave out spin–orbit coupling.", "The remaining notes are on the crystal's structure and ground state.", "r²SCAN binds trivalent Yb too weakly, by about 0.6 eV for each Yb atom beyond its usual error, and divalent YbCl₂ by 0.4, in our tests against measurement. It also puts Yb's filled 4f levels too high, which narrows the gap of a compound of divalent Yb or closes it.", "r²SCAN can give a metal moments that are too large, or that the real one lacks, and can choose the wrong order.", "r²SCAN's large moments on Mn made several metals' volumes over 5% too large in our tests."], "caution": "The crystal's structure or ground state is in some doubt; see the notes after the results.", "values": {"mean_charges_e": {"Yb": 1.44, "Mn": 0.32, "Si": -1.04}, "mean_basin_volumes_Å3": {"Yb": 15.5, "Mn": 13.7, "Si": 20.3}}, "structure": {"cell": {"a": 4.003, "c": 10.434}, "sites": [["Yb", "2a", 0, 0, 0], ["Mn", "4d", 0, 0.5, 0.25], ["Si", "4e", 0, 0, 0.3857]], "relaxed_in": "r²SCAN", "starting_structure": "a calculated one from the Materials Project"}, "ground_state": {"method": "r²SCAN", "program": "our DFT code", "energy_above_hull_meV_per_atom": 0, "magnetic_order": "antiferromagnetic"}, "notes_on_the_results": {"notes": ["The remaining notes are on the crystal's structure and ground state.", "Spin–orbit coupling takes the ground state's density of states at the Fermi level from 0.56 to 0.90 per eV per atom. So large a change may come from a sharp peak, and is then unreliable."]}, "run_times": {"this_property": ["Our DFT code, r²SCAN single point with Bader charges (5 atoms, 1,125 k-points, spin-polarised): 63 s on 4 vCPUs (AMD EPYC)."]}}